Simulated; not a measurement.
{"formula": "Bi2ZnVO6", "space_group": "P4mm", "property": "Bader charges", "method": {"name": "r²SCAN+U (U = 1 eV on V), with Bader's analysis of the density", "program": "our DFT code", "known_error": "In our tests on over 100 crystals, our DFT code's and VASP's mean charges of an element differed by 0.01 e in the median, and by about 0.3 e at most, in perchlorates, where our DFT code's match a calculation with all the electrons."}, "notes": ["Sites are numbered by element in the order of the structure's list, and are given only where an element's atoms differ by 0.05 e or more.", "A Bader charge is not an oxidation state: in a salt it's usually smaller, and in an alloy it also counts how the atoms share the space.", "Our own script averages the atoms' charges, and gives any maximum of the density on a bond between two like atoms of a non-metal or metalloid to those atoms.", "The values leave out spin–orbit coupling.", "The remaining notes are on the crystal's structure and ground state.", "With spin–orbit coupling a gap in r²SCAN+U is usually too narrow, so it needn't be nearer the real one than the gap without.", "r²SCAN+U can choose the wrong magnetic order, or give one to a crystal that really has none.", "A U can give moments to a compound with one d electron that really has none, as it does the metal SrVO₃, and VO₂, whose ions really pair."], "values": {"mean_charges_e": {"Bi": 1.94, "Zn": 1.34, "V": 2.12, "O": -1.22}, "charges_of_unlike_sites_e": {"O1": -1.29, "O2": -1.14, "O3": -1.23}, "mean_basin_volumes_Å3": {"Bi": 18.9, "Zn": 10.1, "V": 7.7, "O": 13.0}}, "structure": {"cell": {"a": 5.254, "c": 4.845}, "sites": [["Bi", "2c", 0.5, 0, 0], ["Zn", "1a", 0, 0, 0.445], ["V", "1b", 0.5, 0.5, 0.4199], ["O", "1a", 0, 0, 0.8332], ["O", "1b", 0.5, 0.5, 0.768], ["O", "4d", 0.2601, 0.2601, 0.2728]], "relaxed_in": "r²SCAN+U (U = 1 eV on V)", "starting_structure": "a calculated one from the Alexandria database"}, "ground_state": {"method": "r²SCAN+U", "program": "our DFT code", "energy_above_hull_meV_per_atom": 39, "magnetic_order": "antiferromagnetic"}, "run_times": {"this_property": ["Our DFT code, r²SCAN+U single point with Bader charges (20 atoms, 144 k-points, spin-polarised): 18 s on 16 vCPUs (AMD EPYC)."]}}